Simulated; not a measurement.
{"material": "amorphous SiO₂/largely crystalline HfO₂ with an oxide layer of 75% Al and 25% Pb", "family": "dipole layers between amorphous silica and largely crystalline hafnia", "design": {"dopant": "Pb", "codopant": "Al", "share": 75}, "added_cations_1e14_per_cm2": {"Al": 5.44, "Pb": 1.81}, "method": "Learned potentials made this structure. NEP89 quenched the two films, and PET-MAD relaxed them, and then, with every mass set to 25 u, melted the middle of the stack at 5000 K, held it at 3200 K for 4.5 ps, cooled it to 1400 K in 9 ps and then to 100 K, and relaxed it. r²SCAN at 500 eV (PAW, Γ point, dipole correction) then relaxed it for up to 12 steps, towards 0.12 eV/Å. Atoms tagged 0 stayed where the potentials put them, and those tagged 2 moved as one body. The undoped stacks' and crystalline oxides' values were calculated beforehand in the DFT code, with the same PAW files. A threshold shift is the vacuum step of a blank, which is the same stack with a layer of HfO₂, less this stack's.", "check_against_measurements": "This method missed its check: for six elements, differences between mean shifts were 0.32 V off, where 0.25 was allowed and predicting no change gives 0.44. That supports a large change's direction, and not its size. The other quantities are unchecked. Measured with Al alone, in other stacks: +40 mV for each 10¹⁴/cm² (Suarez-Segovia et al., IEEE Electron Device Letters), and +0.12 V for 0.56 nm of its oxide (Zheng et al., IEEE Transactions on Electron Devices, 2022). No measured shift was compared for Pb.", "limits": "There is no silicon channel, gate metal or fixed charge, and the layer was put at the interface by hand. The potentials have no explicit long-range electrostatics. PET-MAD's energies favour large dipoles more than r²SCAN's do, so it probably exaggerates differences between layers. The slab's free faces can set its gap. The melt's height is fixed by an assumed volume for each oxide, which the added thickness mostly repeats.", "note": "This is one small glass. Its step scatters from glass to glass by 0.6 to 1.2 V, depending on the layer, so only the mean of many is a prediction. A state's shares are as the DFT code divides it among the atoms, and another division would give other shares.", "zero_of_the_shifts": "The blank only adds HfO₂ to HfO₂, which should shift nothing, yet its vacuum step lies 0.26 ± 0.05 V from that of the stack with no layer, for an unknown cause. So the zero of these shifts is unsure by about that much, and those from the blank were mostly more negative than the measured ones. This layer's mean shift is negative from the blank and positive from the stack with no layer, so the calculation doesn't show which way it moves a threshold.", "threshold_shift_of_all_cells_V": {"mean": -0.208, "standard_error": 0.081, "cells": 128, "mean_from_the_stack_with_no_layer": 0.057}, "r2SCAN": {"vacuum_step_hafnia_less_silica_eV": -1.982, "slab_gap_eV": 4.247, "highest_filled_state_shares": {"Si": 0.02, "O": 0.91, "Hf": 0.01, "Al": 0.01, "Pb": 0.04}, "lowest_empty_state_shares": {"Si": 0.0, "O": 0.39, "Hf": 0.61, "Al": 0.0, "Pb": 0.0}, "threshold_shift_V": 0.355, "largest_force_left_eV_per_angstrom": 0.08, "dopants": {"Al": {"effective_coordination_number": 4.01, "oxygen_bond_angstrom": 1.757, "share_of_its_oxygens_on_Si": 0.45, "share_of_its_oxygens_on_Hf": 0.5}, "Pb": {"effective_coordination_number": 3.1, "oxygen_bond_angstrom": 2.393, "share_of_its_oxygens_on_Si": 0.57, "share_of_its_oxygens_on_Hf": 0.71}}, "Si_O_Si_bridges": 41, "oxygens_on_one_Si": 14, "O_O_bonds": 0}, "structure_from_the_learned_potentials": {"cell_angstrom": [10.5, 10.5, 29.0], "elements": "Si Si O O Si O O Si O Si Si Si O O O O Si Si O O O O Si O O O O O Si O Si O O O O O Si O Si O Si O O O O O O O O O Si O Si Si Si Si O Si O O O O O Si Si O O O O O O Si O O O O O O Hf O O O O O Hf O O Hf O Hf O O Hf O O O Hf Hf O Hf Hf O O Hf O O O O Hf Hf O Hf Hf Hf O O O O Hf O O O O O O O Hf O Hf Hf O O Hf O O O O Hf Hf Hf O Hf O O Al O O Pb O O O Al O O O Al O O Al O Pb Al Al", "tags": "1001111011100101110100101010010110101001110001111110100011100001001110101122122121122222211111211212222112122221212111122211111121222121212111221111111111111111111", "positions_angstrom": [[6.038, 2.029, 14.732], [10.06, 7.42, 6.453], [2.42, 7.739, 7.591], [3.668, 8.175, 9.962], [9.673, 9.205, 16.303], [0.634, 3.473, 9.581], [6.436, 3.333, 10.587], [6.4, 3.985, 6.999], [4.182, 2.737, 12.062], [2.175, 0.194, 12.232], [6.248, 10.449, 12.316], [7.18, 6.887, 6.147], [9.618, 8.591, 7.505], [2.289, 3.576, 13.911], [2.889, 2.609, 8.516], [0.491, 9.511, 10.028], [10.278, 3.78, 10.917], [7.741, 3.518, 9.626], [6.654, 5.325, 6.057], [0.378, 5.056, 11.677], [2.307, 5.9, 5.796], [6.117, 7.909, 5.416], [5.097, 3.866, 11.336], [0.992, 3.598, 6.99], [4.196, 4.435, 10.111], [8.722, 7.001, 5.587], [0.836, 7.612, 11.749], [6.251, 1.048, 8.563], [8.091, 9.01, 7.87], [5.455, 4.91, 12.531], [3.432, 8.661, 8.442], [2.2, 0.81, 10.731], [0.078, 0.082, 16.438], [0.709, 1.144, 8.437], [8.376, 2.016, 9.4], [4.889, 4.062, 7.569], [1.117, 6.214, 12.444], [2.571, 5.163, 8.27], [4.986, 8.916, 6.041], [0.71, 6.207, 18.386], [1.533, 0.118, 9.395], [0.754, 6.171, 14.061], [0.806, 8.001, 5.549], [0.138, 6.085, 7.214], [6.625, 2.439, 6.418], [2.894, 9.255, 12.287], [9.074, 8.833, 12.042], [8.828, 4.359, 10.437], [8.844, 9.198, 14.916], [9.094, 5.112, 15.728], [4.146, 8.69, 11.425], [2.778, 10.134, 8.434], [0.061, 9.002, 11.534], [1.266, 2.675, 8.324], [3.678, 4.028, 8.636], [6.469, 0.862, 6.938], [5.088, 10.01, 11.274], [3.449, 2.576, 13.512], [7.268, 3.029, 14.369], [7.447, 4.266, 8.199], [7.717, 10.283, 6.882], [4.834, 8.659, 7.647], [3.55, 8.438, 5.354], [7.444, 0.705, 9.659], [1.484, 5.181, 7.044], [7.299, 7.582, 7.632], [10.196, 2.518, 11.891], [7.972, 9.693, 9.334], [5.889, 1.029, 13.462], [5.354, 0.035, 6.014], [4.839, 7.569, 12.288], [2.321, 7.546, 5.977], [0.259, 2.665, 17.832], [7.888, 0.827, 19.807], [3.708, 4.396, 23.594], [6.153, 7.891, 23.642], [2.595, 0.869, 19.954], [6.473, 6.139, 21.83], [7.59, 0.891, 22.11], [3.14, 10.146, 17.676], [3.752, 6.136, 21.634], [2.623, 7.846, 19.85], [5.073, 8.029, 19.606], [9.007, 9.638, 21.633], [7.591, 4.39, 22.116], [8.961, 7.891, 23.591], [3.707, 0.892, 23.585], [2.342, 7.888, 22.112], [6.148, 0.886, 23.635], [7.509, 5.027, 14.69], [6.21, 1.261, 16.162], [1.353, 5.021, 16.155], [9.382, 9.585, 19.559], [10.304, 7.803, 20.11], [8.955, 0.893, 23.586], [6.732, 9.238, 13.194], [1.505, 4.277, 18.067], [10.255, 6.138, 23.219], [0.721, 9.403, 18.539], [2.342, 4.39, 22.116], [5.006, 9.637, 23.214], [6.472, 2.641, 21.828], [1.227, 9.639, 21.832], [7.031, 4.484, 18.079], [5.143, 0.956, 19.735], [6.152, 4.386, 23.646], [7.969, 4.371, 19.952], [9.0, 2.644, 21.634], [5.004, 6.137, 23.222], [2.338, 0.891, 22.114], [3.751, 2.647, 21.635], [9.456, 6.016, 19.604], [7.593, 7.888, 22.116], [3.833, 2.532, 19.524], [1.223, 6.138, 21.825], [2.716, 2.552, 17.895], [8.184, 6.243, 18.05], [7.804, 8.066, 20.01], [9.386, 2.612, 19.434], [8.959, 4.396, 23.592], [3.755, 9.636, 21.629], [1.222, 2.639, 21.824], [5.828, 5.859, 18.901], [5.885, 9.794, 18.006], [3.459, 5.69, 17.654], [8.038, 2.691, 17.895], [1.282, 0.8, 17.98], [10.492, 7.79, 16.328], [10.254, 9.638, 23.221], [3.99, 6.258, 19.517], [0.903, 7.887, 23.642], [0.898, 0.891, 23.643], [5.004, 2.639, 23.221], [2.859, 4.412, 19.887], [0.902, 4.387, 23.642], [5.543, 3.084, 18.514], [3.711, 7.89, 23.584], [4.07, 9.781, 19.422], [10.253, 2.64, 23.219], [6.707, 7.836, 18.33], [4.548, 2.7, 14.723], [6.568, 1.244, 18.259], [6.478, 9.638, 21.822], [9.001, 6.141, 21.633], [4.663, 6.026, 16.385], [6.165, 5.017, 16.213], [5.431, 7.573, 16.667], [9.308, 1.226, 13.325], [0.618, 10.239, 12.535], [7.291, 0.698, 11.292], [2.746, 1.105, 13.414], [0.002, 6.152, 15.742], [0.04, 4.279, 19.698], [7.804, 6.674, 13.746], [2.675, 5.862, 12.589], [4.329, 6.141, 13.03], [3.866, 5.942, 14.802], [10.412, 0.894, 19.59], [1.129, 7.798, 18.935], [8.593, 9.167, 17.649], [4.696, 9.664, 15.957], [2.229, 5.141, 14.594], [8.171, 8.361, 13.505]]}, "structure_after_r2SCAN": {"cell_angstrom": [10.5, 10.5, 29.0], "elements": "Si Si O O Si O O Si O Si Si Si O O O O Si Si O O O O Si O O O O O Si O Si O O O O O Si O Si O Si O O O O O O O O O Si O Si Si Si Si O Si O O O O O Si Si O O O O O O Si O O O O O O Hf O O O O O Hf O O Hf O Hf O O Hf O O O Hf Hf O Hf Hf O O Hf O O O O Hf Hf O Hf Hf Hf O O O O Hf O O O O O O O Hf O Hf Hf O O Hf O O O O Hf Hf Hf O Hf O O Al O O Pb O O O Al O O O Al O O Al O Pb Al Al", "tags": "1001111011100101110100101010010110101001110001111110100011100001001110101122122121122222211111211212222112122221212111122211111121222121212111221111111111111111111", "positions_angstrom": [[6.114, 1.926, 14.441], [10.06, 7.42, 6.453], [2.42, 7.739, 7.591], [3.639, 8.134, 9.945], [9.946, 9.147, 15.925], [0.609, 3.434, 9.578], [6.445, 3.204, 10.476], [6.4, 3.985, 6.999], [4.201, 2.706, 11.964], [2.24, 0.124, 12.215], [6.343, 10.414, 12.149], [7.18, 6.887, 6.147], [9.618, 8.591, 7.505], [2.362, 3.545, 13.795], [2.889, 2.609, 8.516], [0.498, 9.523, 9.934], [10.291, 3.78, 10.919], [7.777, 3.468, 9.578], [6.654, 5.325, 6.057], [0.418, 5.156, 11.458], [2.307, 5.9, 5.796], [6.117, 7.909, 5.416], [5.16, 3.784, 11.241], [0.992, 3.598, 6.99], [4.24, 4.45, 10.09], [8.722, 7.001, 5.587], [1.135, 7.663, 11.548], [6.251, 1.048, 8.563], [8.091, 9.01, 7.87], [5.642, 4.824, 12.422], [3.432, 8.661, 8.442], [2.237, 0.766, 10.727], [0.432, -0.024, 16.022], [0.709, 1.144, 8.437], [8.444, 1.998, 9.288], [4.889, 4.062, 7.569], [1.294, 6.227, 12.192], [2.571, 5.163, 8.27], [4.986, 8.916, 6.041], [1.099, 6.148, 18.071], [1.547, 0.129, 9.374], [0.927, 6.184, 13.798], [0.806, 8.001, 5.549], [0.138, 6.085, 7.214], [6.625, 2.439, 6.418], [3.143, 9.295, 12.318], [9.191, 8.567, 11.807], [8.798, 4.295, 10.486], [9.068, 9.292, 14.576], [9.215, 4.865, 15.173], [4.272, 8.662, 11.333], [2.778, 10.134, 8.434], [0.16, 8.943, 11.417], [1.266, 2.675, 8.324], [3.678, 4.028, 8.636], [6.469, 0.862, 6.938], [5.274, 9.899, 11.043], [3.51, 2.526, 13.427], [7.379, 2.817, 13.965], [7.447, 4.266, 8.199], [7.717, 10.283, 6.882], [4.834, 8.659, 7.647], [3.55, 8.438, 5.354], [7.491, 0.712, 9.609], [1.484, 5.181, 7.044], [7.299, 7.582, 7.632], [10.243, 2.63, 12.02], [7.983, 9.685, 9.327], [5.692, 0.907, 13.25], [5.354, 0.035, 6.014], [5.006, 7.52, 12.137], [2.321, 7.546, 5.977], [0.618, 2.549, 17.4], [8.282, 0.736, 19.412], [4.125, 4.291, 23.165], [6.57, 7.786, 23.213], [2.986, 0.761, 19.523], [6.89, 6.034, 21.4], [8.007, 0.786, 21.68], [3.503, 10.036, 17.268], [4.169, 6.03, 21.204], [3.038, 7.77, 19.437], [5.48, 7.9, 19.22], [9.424, 9.533, 21.204], [8.008, 4.285, 21.686], [9.378, 7.786, 23.161], [4.124, 0.786, 23.156], [2.758, 7.783, 21.682], [6.565, 0.781, 23.205], [7.592, 4.885, 14.14], [6.421, 1.127, 15.822], [1.447, 4.98, 15.862], [9.77, 9.501, 19.151], [10.698, 7.74, 19.747], [9.372, 0.788, 23.157], [6.862, 9.262, 13.09], [1.843, 4.198, 17.694], [10.672, 6.033, 22.79], [1.078, 9.293, 18.098], [2.759, 4.285, 21.687], [5.423, 9.532, 22.784], [6.889, 2.536, 21.398], [1.644, 9.534, 21.402], [7.421, 4.369, 17.591], [5.518, 0.852, 19.316], [6.569, 4.281, 23.216], [8.345, 4.272, 19.489], [9.417, 2.539, 21.204], [5.421, 6.032, 22.792], [2.755, 0.786, 21.685], [4.168, 2.542, 21.206], [9.816, 5.962, 19.176], [8.01, 7.783, 21.686], [4.224, 2.441, 19.09], [1.64, 6.033, 21.395], [3.073, 2.469, 17.493], [8.584, 6.122, 17.562], [8.219, 7.89, 19.57], [9.753, 2.508, 18.991], [9.376, 4.291, 23.162], [4.172, 9.531, 21.2], [1.638, 2.534, 21.395], [6.192, 5.73, 18.426], [6.239, 9.662, 17.623], [3.751, 5.55, 17.288], [8.406, 2.555, 17.439], [1.679, 0.702, 17.582], [10.584, 7.658, 15.927], [10.671, 9.533, 22.791], [4.382, 6.148, 19.112], [1.32, 7.782, 23.212], [1.314, 0.786, 23.214], [5.42, 2.534, 22.791], [3.249, 4.304, 19.501], [1.319, 4.282, 23.212], [5.938, 2.981, 18.108], [4.128, 7.784, 23.154], [4.467, 9.662, 18.994], [10.67, 2.534, 22.789], [7.065, 7.733, 17.905], [4.669, 2.689, 14.583], [6.931, 1.118, 17.862], [6.894, 9.532, 21.392], [9.418, 6.036, 21.204], [4.956, 5.897, 16.039], [6.408, 4.864, 15.776], [5.746, 7.433, 16.304], [9.839, 1.502, 13.828], [0.7, 10.122, 12.492], [7.381, 0.743, 11.232], [2.724, 1.092, 13.402], [0.043, 6.014, 15.373], [0.397, 4.183, 19.267], [7.859, 6.696, 13.585], [2.829, 5.758, 12.353], [4.475, 6.081, 12.812], [4.016, 5.902, 14.548], [10.808, 0.798, 19.18], [1.519, 7.729, 18.591], [8.898, 9.168, 17.275], [5.005, 9.5, 15.491], [2.369, 5.16, 14.34], [8.297, 8.349, 13.282]]}, "run_times": ["melt and quench of 2 cells with the learned potential PET-MAD, 64 runs (163 atoms): 2,264 to 5,360 s each on 4 vCPUs (AMD EPYC, Intel Xeon).", "r²SCAN relaxation, 128 runs (163 atoms): 98 to 851 s each on 16 vCPUs (AMD EPYC, Intel Xeon).", "HSE06 single point, 4 runs (163 atoms): 408 to 839 s each on 16 vCPUs (AMD EPYC, Intel Xeon)."]}